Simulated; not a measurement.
{"formula": "Ba3Y2MoO9", "space_group": "P-3m1", "property": "relaxed structure and formation energy", "method": {"name": "r²SCAN", "program": "dft", "known_error": "On oxides and halides in our tests, it missed measured formation enthalpies by 0.07 eV per atom and volumes by 1% on average. Its competing phases and elements may have used any of our builds. Put on one zero, their energies agreed within 0.13 meV per atom in nine of ten, but about one magnetic run in fifty ended in another state."}, "notes": ["A learned potential took the relaxation's first steps, and DFT finished it. No distortion of lower symmetry was looked for, except any that an order of spins or orbitals brings, so the crystal may be unstable against one.", "The hull is built from a list of measured and predicted phases of these elements, in the same method. Most of those were relaxed by a learned potential and then loosely by DFT, which in a few left the potential's cell as it was.", "In our tests the cohesive energies of 22 transition metals missed by 0.4 eV per atom on average, and a compound carries its elements' errors in proportion.", "A label such as Ba1 counts that element's sites, in the structure's order.", "The formation energy is relative to bcc Ba, hcp Y (ferromagnetic in r²SCAN, unlike the real metal; the moments lower that metal by about 40 meV per Y atom), bcc Mo and O₂ molecules.", "The gap in r²SCAN is typically 20 to 30% too narrow, by our tests."], "structure": {"cell": {"a": 6.036, "c": 7.364}, "sites": [["Ba", "1a", 0, 0, 0], ["Ba", "2d", "1/3", "2/3", 0.3155], ["Y", "2d", "1/3", "2/3", 0.8288], ["Mo", "1b", 0, 0, 0.5], ["O", "3e", 0.5, 0, 0], ["O", "6i", 0.1512, 0.8488, 0.6493]], "relaxed_in": "r²SCAN", "before_relaxation": {"source": "a guess, made by putting other elements into another crystal's structure, and relaxing or resizing it with learned potentials", "space_group": "P-3m1", "cell": {"a": 6.027, "c": 7.371}, "sites": [["Ba", "1a", 0, 0, 0], ["Ba", "2d", "1/3", "2/3", 0.3186], ["Y", "2d", "1/3", "2/3", 0.8291], ["Mo", "1b", 0, 0, 0.5], ["O", "3e", 0.5, 0, 0], ["O", "6i", 0.1514, 0.8486, 0.6491]]}}, "values": {"formation_energy_eV_per_atom": -3.182, "energy_above_hull_meV_per_atom": 9, "cohesive_energy_eV_per_atom": 6.22, "band_gap_eV": 2.25, "gap_is_direct": false, "least_direct_gap_eV": 2.32, "density_g_per_cm3": 5.93, "volume_Å3_per_atom": 15.49, "magnetic_order": "none", "dimensions_of_bonding": 3, "is_polar": false, "nearest_neighbours_Å": {"Mo–O": 1.93, "Y–O": 2.15, "Ba–O": 2.9}, "neighbours": {"Ba1": "12 O (6 at 3.02 and 6 at 3.03 Å) [BaO₁₂ cuboctahedron]", "Ba2": "12 O (3 at 2.90, 6 at 3.03 and 3 at 3.11 Å) [BaO₁₂ cuboctahedron]", "Y": "6 O (3 at 2.15 and 3 at 2.32 Å) [YO₆ octahedron]", "Mo": "6 O at 1.93 Å [MoO₆ octahedron]", "O1": "2 Y at 2.15 Å (180° apart) and 4 Ba (2 at 2.90 and 2 at 3.02 Å)", "O2": "1 Mo at 1.93 Å, 1 Y at 2.32 Å and 4 Ba (3 at 3.03 and 1 at 3.11 Å)"}, "shortest_distances_of_other_pairs_Å": {"Ba–Y": 3.58, "Ba–Mo": 3.68}, "lowest_mixture_of_other_formulas": [{"formula": "Ba2MoO5", "space_group": "Pna2_1", "share_of_atoms": 0.533, "formation_energy_eV_per_atom": -2.823, "structure_is_by_analogy": true}, {"formula": "BaY2O4", "space_group": "Pnma", "share_of_atoms": 0.467, "formation_energy_eV_per_atom": -3.585, "structure_is_from": "the Materials Project"}], "energy_above_that_mixture_meV_per_atom": -3}, "notes_on_the_results": {"notes": ["Through its 12 O, Ba1 shares faces with 6 Ba, 6 Y and 2 Mo, and corners with 12 Ba. Through its 12 O, Ba2 shares faces with 6 Ba, 5 Y and 3 Mo, and corners with 12 Ba. Through its 6 O, Y shares faces with 8 Ba, and corners with 3 Y (Y–O–Y 180°) and 3 Mo. Through its 6 O, Mo shares faces with 8 Ba, and corners with 6 Y.", "The crystal lies 9 meV per atom above another structure of this formula, one built by analogy with a form of Ba₃Er₂MoO₉, in space group C2/c. That structure has a formation energy of −3.191 eV per atom and 15.4 Å³ per atom, and is listed with 30 atoms in its primitive cell. On its own mesh of k-points, that structure's gap is 2.5 eV in r²SCAN.", "The relaxed crystal is itself among the listed phases, one built by analogy with a form of Ba₃Lu₂MoO₉.", "No moments survive from a start with parallel spins.", "The band gap is indirect, from A to L. The least direct gap lies at Γ."]}, "run_times": {"relaxation_and_ground_state": ["The learned potential PET-MAD, first guess at the structure, which DFT may not use (15 atoms): 14 s on 4 vCPUs (AMD EPYC).", "r²SCAN single point, 2 runs (15 atoms): 8 s (36 k-points, spin-polarised) and 18 s (144 k-points) on 4 vCPUs.", "r²SCAN relaxation (15 atoms, 36 k-points, 6 steps): 12 s on 4 vCPUs (AMD EPYC).", "r²SCAN single point with band energies, 2 runs (15 atoms, 36 k-points): 7 s (bands at 14 k-points) and 12 s (bands at 38 k-points) on 4 vCPUs (AMD EPYC).", "Together these used 4.7 vCPU-minutes."]}}